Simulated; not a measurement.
{"formula": "RbNaBeBr4", "space_group": "P2_1/m", "property": "electric field gradients and quadrupole couplings", "method": {"name": "r²SCAN+rVV10", "program": "dft", "known_error": "In our tests on 74 crystals, 83 quadrupole couplings of various elements lay typically 10% from the measured ones, and within 25% four times in five, though small ones can be far off."}, "notes": ["The gradients are for atoms at rest. Vzz is the tensor's principal value of largest size. A coupling is the size of eQVzz/h, for the isotope's tabulated quadrupole moment Q (Stone, IAEA, INDC(NDS)-0833, 2021). A site's number counts its element's sites in the structure's order.", "The remaining notes are on the crystal's structure and ground state.", "The gap of a halide in r²SCAN+rVV10 is typically 25 to 35% too narrow, by our tests."], "caution": "Some of these results are doubtful; see the notes after them.", "values": {"sites": {"Rb": {"Vzz_1e21_V_per_m2": -2.02, "asymmetry": 0.93, "isotope": "87Rb", "quadrupole_coupling_size_MHz": 6.53, "highest_NQR_line_MHz": 3.71}, "Na": {"Vzz_1e21_V_per_m2": -0.43, "asymmetry": 0.67, "isotope": "23Na", "quadrupole_coupling_size_MHz": 1.08, "highest_NQR_line_MHz": 0.58}, "Be": {"Vzz_1e21_V_per_m2": -0.053, "asymmetry": 0.64, "isotope": "9Be", "quadrupole_coupling_size_MHz": 0.068, "highest_NQR_line_MHz": 0.036}, "Br1": {"Vzz_1e21_V_per_m2": 18.2, "asymmetry": 0.05, "Vzz_axis": "towards a neighbouring Be", "isotope": "79Br", "quadrupole_coupling_size_MHz": 136, "highest_NQR_line_MHz": 67.9}, "Br2": {"Vzz_1e21_V_per_m2": 20.1, "asymmetry": 0.23, "Vzz_axis": "towards a neighbouring Be", "isotope": "79Br", "quadrupole_coupling_size_MHz": 150, "highest_NQR_line_MHz": 75.7}, "Br3": {"Vzz_1e21_V_per_m2": 15.5, "asymmetry": 0.08, "Vzz_axis": "towards a neighbouring Be", "isotope": "79Br", "quadrupole_coupling_size_MHz": 115, "highest_NQR_line_MHz": 57.8}}}, "structure": {"cell": {"a": 6.629, "b": 7.158, "c": 9.029, "beta": 109.28}, "sites": [["Rb", "2e", 0.2305, 0.25, 0.43], ["Na", "2e", 0.2765, 0.25, 0.95], ["Be", "2e", 0.7033, 0.25, 0.8159], ["Br", "2e", 0.8855, 0.25, 0.651], ["Br", "2e", 0.9118, 0.25, 0.0577], ["Br", "4f", 0.5076, 0.505, 0.2275]], "relaxed_in": "r²SCAN+rVV10", "starting_structure": "a calculated one from the Alexandria database"}, "ground_state": {"method": "r²SCAN+rVV10", "program": "dft", "energy_above_hull_meV_per_atom": 6, "magnetic_order": "none"}, "notes_on_the_results": {"notes": ["By Löwdin's projections, Br1's p orbital along the axis of Vzz holds 1.69 electrons, and the two across it 1.91 each on average; Br2's p orbital along the axis of Vzz holds 1.68 electrons, and the two across it 1.91 each on average; Br3's p orbital along the axis of Vzz holds 1.68 electrons, and the two across it 1.90 each on average. These counts move charge from anions to cations, so they compare only between sites with like neighbours, and to about 0.03 electron. In our tests such counts followed large changes of a gradient, but not always those of about 10%.", "Where the asymmetry is near 1, Vzz's sign and axis say little."]}, "run_times": {"this_property": ["r²SCAN+rVV10 single point with electric field gradients (14 atoms, 96 k-points): 12 s on 16 vCPUs (Intel Xeon).", "r²SCAN+rVV10 single point (14 atoms, 96 k-points): 12 s on 16 vCPUs (Intel Xeon).", "Together these used 6.4 vCPU-minutes."]}}